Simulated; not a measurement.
{"reaction": "ZnCl(OCH2CF3) → ZnCl + OCH2CF3", "what": "Loss of OCH2CF3 from chloro(2,2,2-trifluoroethoxo)zinc as a radical, in the gas", "ligands": {"OCH2CF3": "2,2,2-trifluoroethoxo"}, "about": "Each species is calculated as one uncharged molecule in vacuum, in its lowest form found, whatever its form in a real solid, liquid or vapour. Molecules are chosen to fill series, and some have never been made.", "series": ["Loss of X from ZnClX as a radical, in the gas"], "method": {"program": "The DFT code, in Gaussian basis sets, with all electrons and scalar relativity (X2C).", "structures": "Shapes, conformers and spins were searched with the learned potential OrbMol-v2. The lowest few of each spin were then relaxed in PBE0-D3(BJ), which also gave the harmonic vibrations. That used x2c-TZVPPall on C and H, and the energies' basis on other atoms.", "energies": "Single points on those structures, each with a search for lower electronic states, in x2c-TZVPPall (quadruple zeta from K on) with added diffuse functions, and with no counterpoise correction. Open shells are unrestricted, and so is a singlet where that lowers it. Each species has the spin that is lowest in ωB97M-V, which is the main method. ωB97M(2) is a double hybrid.", "CCSD(T)": "On restricted Hartree–Fock orbitals, in x2c-TZVPPall, plus MP2's change on going to x2c-QZVPPall with added diffuse functions. Hf to Hg instead have cc-pwCVTZ-PP and cc-pwCVQZ-PP, with core potentials. The valence is correlated, with any shells just under it, and the rest is frozen. It isn't extrapolated to a complete basis.", "thermal_terms": "An ideal gas at 1 bar, of rigid rotors with PBE0-D3(BJ)'s unscaled harmonic vibrations. The entropy of modes under about 100 cm⁻¹ is damped by Grimme's formula. Only one conformer counts, so entropies and free energies of floppy molecules are rough. All the methods share these terms, and the spin–orbit shift.", "charges_and_bond_orders": "Intrinsic charges and spin populations come from the DFT code's own form of intrinsic atomic orbitals, and bond orders are Wiberg–Mayer indices in similar orbitals.", "spin_orbit_coupling": "Only degenerate radicals' first-order lowering is counted, from their PBE0 orbitals, or for a free atom from the DFT code's built-in PBE atom."}, "check_against_measurements": "This reaction counts as unchecked, as the check had too few cases like it. On 36 measured main-group bond enthalpies (nearly all to H, halogens or alkyls, and none of them to Ga or In), ωB97M-V is off by a mean of 10 kJ/mol (3.1%), and passes the marks that were set beforehand.", "check_of_the_search": "Of 139 random reactions that were searched again, with 2.5 times the effort and other random starts, 0 of 263 species and 2 of 32 saddles came out over 4 kJ/mol lower. The largest fall in a barrier was 41 kJ/mol (13%). The reaction enthalpies moved by a mean of 0.1 kJ/mol (0.04%). That leaves out 1 whose repeat hadn't ended.", "doubts": ["Some of these results are doubtful; see the notes after them."], "products_less_reactants": {"enthalpy_at_298_K_kJ_per_mol": {"ωB97M-V": 360.4, "PBE0-D3(BJ)": 340.7, "r²SCAN-D4": 343.9, "ωB97M(2)": 369.6, "CCSD(T)": 385.7}, "agreement": "The 5 values agree on its sign. They span 45 kJ/mol, or 12% of ωB97M-V's.", "its_parts_kJ_per_mol": {"ωB97M-V electronic energy": 371.4, "spin–orbit shift": 0.0, "PBE0-D3(BJ) zero-point energy": -12.2, "heating to 298 K": 1.2}, "PBE0-D3(BJ)_entropy_at_298_K_J_per_mol_K": 165, "ωB97M-V_Gibbs_energy_at_1_bar_kJ_per_mol": {"298 K": 311, "500 K": 276, "700 K": 240}, "D3(BJ)_dispersion's_part_of_PBE0's_value_kJ_per_mol": 6.7}, "the_broken_bond_in_PBE0-D3(BJ)": {"ligand": "OCH2CF3", "distances_Å": {"Zn–O": 1.774}, "bond_order": 0.42, "relaxed_force_constant_N_per_m": 325, "ligand's_intrinsic_charge_e": -0.73, "ligand's_Bader_charge_e": -0.65, "electronic_energy_to_part_the_unrelaxed_fragments_kJ_per_mol": 361, "their_relaxation_afterwards_kJ_per_mol": {"the rest": -4, "the ligand": -7}}, "ceilings_on_the_rate": {"method": "A rough ceiling, as no path was searched: the equilibrium constant, times the rate at which the two products would rejoin if every collision of hard spheres 5 Å across did so, and at most kT/h. A barrier to rejoining, a change of spin or the need to line up makes the real rate lower, perhaps by powers of ten. It's the forward rate alone, in the high-pressure limit, so a small molecule at a reactor's pressure can be far slower, and a surface far faster. The rates aren't checked against measurements, and an error of 10 kJ/mol changes one 8-fold at 300 °C. The methods share their entropies, whose error can be tenfold too, and isn't in the spread.", "200 °C": {"log10_of_the_rate_per_s": {"ωB97M-V": -21.2, "PBE0-D3(BJ)": -19.0, "r²SCAN-D4": -19.4, "ωB97M(2)": -22.2, "CCSD(T)": -24.0}, "spread_across_methods_in_powers_of_ten": 5.0, "in_ωB97M-V": {"set_by": "the products' parting", "ΔH_kJ_per_mol": 360, "log10_of_the_prefactor_of_exp(−ΔH/RT)_per_s": 18.5}}, "300 °C": {"log10_of_the_rate_per_s": {"ωB97M-V": -14.2, "PBE0-D3(BJ)": -12.4, "r²SCAN-D4": -12.7, "ωB97M(2)": -15.1, "CCSD(T)": -16.5}, "spread_across_methods_in_powers_of_ten": 4.1, "in_ωB97M-V": {"set_by": "the products' parting", "ΔH_kJ_per_mol": 359, "log10_of_the_prefactor_of_exp(−ΔH/RT)_per_s": 18.5}}, "400 °C": {"log10_of_the_rate_per_s": {"ωB97M-V": -9.3, "PBE0-D3(BJ)": -7.8, "r²SCAN-D4": -8.0, "ωB97M(2)": -10.0, "CCSD(T)": -11.3}, "spread_across_methods_in_powers_of_ten": 3.5, "in_ωB97M-V": {"set_by": "the products' parting", "ΔH_kJ_per_mol": 358, "log10_of_the_prefactor_of_exp(−ΔH/RT)_per_s": 18.5}}}, "species": [{"species": "ZnCl(OCH2CF3)", "name": "chloro(2,2,2-trifluoroethoxo)zinc", "formula": "C2H2ClF3OZn", "spin": "singlet", "starts_relaxed": {"by the learned potential": 32, "by DFT, until clearly higher": 2}, "in_PBE0-D3(BJ)": {"bonds_to_the_centre": [{"ligand": "Cl", "count": 1, "distances_Å": {"Zn–Cl": 2.063}, "bond_order": 0.53, "relaxed_force_constant_N_per_m": 272, "ligand's_intrinsic_charge_e": -0.66}, {"ligand": "OCH2CF3", "count": 1, "distances_Å": {"Zn–O": 1.774}, "bond_order": 0.42, "relaxed_force_constant_N_per_m": 325, "ligand's_intrinsic_charge_e": -0.73}], "angles_degrees": {"Cl–Zn–O": [172]}, "centre's_charge_e": {"intrinsic": 1.39, "Bader": 1.2}, "dipole_moment_D": 1.88, "highest_filled_level_eV": -8.44, "orbital_gap_eV": 7.06, "zero_point_energy_kJ_per_mol": 127.5, "entropy_at_298_K_J_per_mol_K": 402, "strongest_harmonic_infrared_bands_[cm⁻¹,km/mol]": [[1163, 129], [1186, 168], [1216, 350], [1285, 70], [1318, 103]], "atoms_Å": "Zn 0.000 0.000 0.000; Cl -0.843 -1.381 -1.280; F -0.286 0.494 3.527; C 0.894 0.148 3.011; F 1.732 -0.096 4.017; F 0.694 -1.028 2.356; C 1.449 1.187 2.059; O 0.661 1.354 0.935; H 1.505 2.128 2.616; H 2.475 0.873 1.824"}}, {"species": "ZnCl", "name": "zinc monochloride", "formula": "ClZn", "spin": "doublet", "⟨S²⟩_in_ωB97M-V": 0.753, "starts_relaxed": {"by the learned potential": 8, "by DFT, until clearly higher": 1}, "in_PBE0-D3(BJ)": {"bonds_to_the_centre": [{"ligand": "Cl", "count": 1, "distances_Å": {"Zn–Cl": 2.141}, "bond_order": 0.5, "relaxed_force_constant_N_per_m": 191, "ligand's_intrinsic_charge_e": -0.76}], "centre's_charge_e": {"intrinsic": 0.76, "Bader": 0.58}, "centre's_intrinsic_spin_population": 0.76, "dipole_moment_D": 2.68, "highest_filled_level_eV": -6.67, "orbital_gap_eV": 3.07, "zero_point_energy_kJ_per_mol": 2.2, "entropy_at_298_K_J_per_mol_K": 244, "strongest_harmonic_infrared_bands_[cm⁻¹,km/mol]": [[376, 42]], "atoms_Å": "Zn 0.000 0.000 0.000; Cl 0.016 0.738 2.009"}}, {"species": "OCH2CF3", "name": "2,2,2-trifluoroethoxyl radical", "formula": "C2H2F3O", "smiles": "[O]CC(F)(F)F", "spin": "doublet", "⟨S²⟩_in_ωB97M-V": 0.754}], "notes_on_the_results": {"doubts": ["ωB97M-V's reaction energy is 25 kJ/mol below CCSD(T)'s 397 (both electronic), so the main value is unsure."]}, "run_times": ["search over shapes, conformers and spins, with the learned potential OrbMol-v2, 3 runs (2 to 10 atoms): 15 to 45 s each on 4 vCPUs (AMD EPYC, Intel Xeon).", "PBE0-D3(BJ) relaxations and vibrations, in the DFT code, 3 runs (2 to 10 atoms): 14 to 365 s each on 4 vCPUs (AMD EPYC).", "single points in four functionals, with PBE0's charges and bond orders, in the DFT code, 3 runs (2 to 10 atoms): 10 to 194 s each on 4 vCPUs (AMD EPYC).", "CCSD(T) in a triple-zeta basis, and MP2 in a quadruple-zeta one, in the DFT code (10 atoms): 179 s on 16 vCPUs (Intel Xeon).", "CCSD(T) in a triple-zeta basis, and MP2 in a quadruple-zeta one, in the DFT code (2 atoms): 9 s on 4 vCPUs (AMD EPYC).", "CCSD(T) in a triple-zeta basis, and MP2 in a quadruple-zeta one, in the DFT code (8 atoms): 290 s on 8 vCPUs (AMD EPYC).", "PBE0-D3(BJ) single points of the two unrelaxed fragments, in the DFT code (8 atoms): 16 s on 4 vCPUs (AMD EPYC)."]}